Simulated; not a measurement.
{"formula": "CuIn0.5Sc0.5O2", "space_group": "R-3m", "property": "random alloy", "of": {"alloy": "CuIn1-xScxO2", "x": 0.5}, "method": {"name": "r²SCAN on a special quasirandom cell of 120 atoms, at 0 K and without the entropy of mixing; the gap is HSE06's without spin–orbit coupling, self-consistent on one k-point, plus what a dense mesh adds in the end members, and with degenerate band edges averaged", "program": "The DFT code, and icet 4.0 for the arrangement", "known_error": "In our tests on 80 compounds of Cu or Ag, HSE06 missed the measured gap by 0.35 eV on average, and was usually too narrow; in 15 alloys, mostly of tetrahedral semiconductors, its bowing was 0.2 eV off on average."}, "notes": ["The distances are means over each shared site's 6 nearest atoms.", "r²SCAN binds monovalent Cu in oxides too weakly against divalent Cu and the metal, by about 0.1 eV for each Cu atom in our test against measurement. So it makes Cu₂O unstable against CuO and Cu, though the real one is stable.", "Coordinates of k are in the reciprocal axes of the conventional cell."], "structure": {"cell": {"a": 3.265, "c": 17.185}, "sites": [["Cu", "3a", 0, 0, 0], [{"In": 0.5, "Sc": 0.5}, "3b", 0, 0, 0.5], ["O", "6c", 0, 0, 0.1062]], "relaxed_in": "r²SCAN", "starting_structure": "one between the relaxed CuInO2 and CuScO2, both begun in the structure of CuInO2, which is a measured one from the Crystallography Open Database"}, "values": {"band_gap_eV": 2.65, "band_gap_with_spin_orbit_eV": 2.64, "gap_type": "indirect", "valence_top_at": "near k = (0.28, 0.37, 0.87)", "conduction_bottom_at": "Γ", "least_direct_gap_at_the_points_calculated_eV": 4.09, "bowing_at_this_x_eV": 0.97, "end_members_gaps_in_this_structure_eV": {"CuInO2": 1.69, "CuScO2": 3.6}, "mixing_energy_meV_per_atom": 15.4, "interaction_parameter_eV_per_shared_site": 0.246, "formation_energy_eV_per_atom": -1.945, "density_g_per_cm3": 5.51, "volume_Å3_per_atom": 13.22, "volume_above_vegards_law_percent": 0.3, "mean_nearest_neighbour_distances_Å": {"In–O": 2.18, "Sc–O": 2.13}}, "ground_state": {"method": "r²SCAN", "program": "dft", "energy_above_hull_meV_per_atom": 32}, "notes_on_the_results": {"notes": ["The bowing is of the gap from near k = (0.28, 0.37, 0.87) to Γ, which is 1.69 eV in CuInO2 and 4.10 in CuScO2.", "Among measured and predicted phases the hull is of In2O3 (Ia-3), Sc2O3 (Ia-3), CuO (C2/c) and Cu, and lies 17 meV per atom below the end members in this structure, from which the mixing energy is taken.", "The structure is the supercell's average, in CuInO2's symmetry, and the atoms lie up to 0.07 Å from its sites. A learned potential took the relaxation's first steps, and DFT finished it.", "The formation energy is relative to fcc Cu, tetragonal In, hcp Sc (ferromagnetic in r²SCAN, unlike the real metal; the moments lower that metal by about 40 meV per Sc atom) and O₂ molecules.", "Another structure of this formula, one from OQMD in space group P-3m1, lies 13 meV per atom below the crystal. That structure has a formation energy of −1.957 eV per atom and 13.2 Å³ per atom, and is listed with 8 atoms in its primitive cell. On its own mesh of k-points, that structure's gap is 1.1 eV in r²SCAN."]}, "run_times": {"this_property": ["r²SCAN single point, 4 runs: from 3 s (4 atoms, 256 k-points, light settings) to 5 s (8 atoms, 128 k-points, spin-polarised, light settings) on 4 vCPUs, summing to 16 s.", "r²SCAN relaxation (4 atoms, 432 k-points, 5 steps): 4 s on 4 vCPUs (AMD EPYC 9R45).", "r²SCAN single point with band energies, 2 runs (4 atoms, 500 k-points): 6 s (bands at 27 k-points) and 9 s (bands at 214 k-points) on 4 vCPUs (Intel Xeon).", "The learned potential PET-MAD, first guess at the structure, which DFT may not use (4 atoms): 12 s on 4 vCPUs (AMD EPYC).", "r²SCAN single point, 5 runs (4 atoms): from 7 s (196 k-points, spin-polarised) to 17 s (240 k-points) on 4 vCPUs, summing to 55 s.", "r²SCAN relaxation, 3 runs (4 atoms): from 6 s (108 k-points, 2 steps) to 16 s (196 k-points, 4 steps) on 4 vCPUs (Intel Xeon), summing to 29 s.", "r²SCAN relaxation (120 atoms, 2×2×2 k-mesh, 4 steps): 86 s on 16 vCPUs (Intel Xeon).", "r²SCAN single point with band energies, 5 runs (4 atoms): from 6 s (196 k-points, bands at 150 k-points) to 11 s (196 k-points, bands at 31 k-points) on 4 vCPUs (Intel Xeon), summing to 36 s.", "r²SCAN single point with band energies (120 atoms, 1 k-point, bands at 19 k-points): 2.5 min on 16 vCPUs (AMD EPYC).", "The learned potential PET-MAD, relaxations of the shaken end members, with the choice of their supercell (120 atoms): 72 s on 4 vCPUs (AMD EPYC).", "HSE06 single point with band energies, 4 runs (4 atoms, bands at 6 k-points): from 5 s (196 k-points) to 15 s (30 k-points) on 16 vCPUs, summing to 37 s.", "icet and the learned potential PET-MAD, search for a special quasirandom structure, and its relaxation to start DFT from (120 atoms): 63 s on 4 vCPUs (AMD EPYC).", "r²SCAN+SOC single point with band energies, 2 runs (4 atoms, 30 k-points, bands at 6 k-points): 17 to 19 s each on 4 vCPUs (Intel Xeon).", "HSE06 single point with unfolded bands (120 atoms, 1 k-point, bands at 5 k-points): 83 min on 16 vCPUs (AMD EPYC).", "Together these used 24 vCPU-hours.", "Its runs, timed or not, include those on its pure end members."]}}